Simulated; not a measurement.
{"material": "amorphous Si₅₇B₃₁Al₁₂ oxynitride with 15% N", "nominal_atomic_percent": {"Al": 4.51, "B": 11.65, "N": 9.36, "O": 53.05, "Si": 21.42}, "how_its_cells_were_made": "The learned potential PET-MAD-S 1.6 cooled 6 melts of about 99 atoms (starting temperature 4100 to 4500 K) at 110 to 120 K/ps, with its pressure corrected to DFT's, to 45% of their starting temperature, and then to 300 K in a few ps. VASP, in r²SCAN+rVV10 without spin, then relaxed each glass's atoms and volume at 0 K. Springs kept the hot anions from pairing. So fast a quench leaves more disorder than a real glass has, and the composition may really crystallise or unmix.", "cell": "Number 3 of 6. One cell's values scatter about the glass's.", "atoms_in_the_cell": {"Al": 4, "B": 12, "N": 10, "O": 53, "Si": 22}, "structure": {"method": "A learned potential's quench, last relaxed in r²SCAN+rVV10 by our DFT code.", "cubic_cell_side_angstrom": 10.921, "positions_angstrom": {"Al": [[3.03, 1.37, 10.39], [5.51, 10.89, 6.35], [6.01, 8.54, 4.15], [6.54, 8.07, 9.97]], "B": [[2.73, 4.41, 7.29], [2.03, 9.58, 0.58], [3.62, 6.7, 4.07], [4.22, 9.08, 1.99], [1.77, 3.31, 9.67], [5.84, 6.06, 4.95], [9.01, 9.33, 3.24], [4.68, 1.83, 1.43], [3.28, 9.66, 7.35], [10.04, 5.89, 2.37], [10.43, 8.98, 0.84], [1.54, 10.34, 9.16]], "N": [[10.06, 9.1, 2.24], [5.02, 7.0, 4.25], [9.98, 3.33, 5.43], [4.63, 9.54, 7.91], [4.98, 7.0, 9.71], [3.28, 1.5, 1.27], [5.19, 9.57, 2.93], [3.18, 5.36, 3.79], [2.95, 9.72, 1.67], [1.36, 4.42, 6.79]], "O": [[8.55, 1.57, 7.01], [6.0, 0.49, 4.78], [9.1, 6.14, 3.34], [9.48, 7.41, 5.73], [7.38, 2.47, 9.2], [3.02, 3.64, 10.27], [2.6, 6.34, 0.07], [6.11, 9.12, 5.88], [7.82, 4.08, 7.17], [2.15, 10.07, 8.0], [3.99, 0.81, 6.53], [3.51, 3.3, 7.14], [4.5, 7.88, 1.34], [10.47, 6.15, 7.94], [2.03, 4.21, 1.67], [0.88, 8.89, 0.57], [5.2, 6.86, 7.1], [7.98, 8.46, 3.74], [6.41, 0.35, 7.94], [1.21, 3.64, 4.02], [0.97, 0.38, 2.57], [7.57, 7.19, 0.12], [0.98, 4.41, 9.47], [3.14, 9.16, 6.09], [5.28, 2.83, 0.64], [0.99, 7.78, 6.42], [3.87, 2.77, 4.69], [0.95, 9.56, 4.49], [2.31, 10.41, 10.36], [3.45, 0.43, 3.74], [6.01, 9.74, 10.29], [0.44, 5.89, 2.76], [9.6, 5.71, 1.08], [8.2, 4.93, 9.76], [4.44, 0.9, 9.55], [1.63, 2.0, 9.5], [5.52, 1.28, 2.33], [3.28, 5.45, 8.03], [7.04, 8.28, 8.29], [2.59, 7.63, 4.16], [5.79, 4.65, 8.68], [7.17, 6.43, 5.15], [4.48, 5.23, 0.88], [8.63, 10.9, 9.13], [9.58, 9.06, 10.7], [9.45, 10.4, 4.0], [0.23, 10.56, 9.26], [1.62, 1.93, 5.85], [5.39, 4.83, 5.34], [10.04, 3.46, 8.11], [7.11, 4.82, 1.18], [9.89, 8.69, 8.01], [5.4, 3.98, 2.96]], "Si": [[4.16, 6.83, 0.2], [0.2, 4.66, 8.03], [7.83, 1.14, 8.36], [5.7, 4.16, 1.42], [5.79, 8.34, 7.3], [2.62, 0.37, 2.36], [5.08, 0.25, 3.5], [2.85, 4.79, 0.47], [9.77, 9.76, 9.23], [7.31, 4.05, 8.71], [1.88, 8.52, 5.29], [1.65, 4.85, 3.13], [4.8, 5.91, 8.38], [0.69, 3.29, 5.54], [9.11, 3.12, 6.78], [10.44, 7.5, 7.05], [8.52, 7.0, 4.54], [5.31, 10.59, 9.13], [8.15, 5.71, 0.27], [3.22, 2.11, 6.04], [4.41, 4.19, 4.21], [0.05, 10.19, 3.33]]}}, "density": {"method": "The volume that VASP's r²SCAN+rVV10 gave after the learned potential's quench.", "known_error": "It was 4% from the measured density (root mean square) in 45 oxide glasses and dense films.", "g_per_cm3": 2.35}, "thermal_conductivity": {"method": "Calculated by the harmonic theory of Allen and Feldman, in r²SCAN+rVV10 without spin, by our plane-wave PAW DFT code. That relaxed the cell's atoms again at its volume, to 0.003 eV/Å, and found its force constants by perturbation theory, at 500 eV and Γ. They were interpolated to 4×4×4 wavevectors, with the long-ranged forces of the Born charges. A mode's diffusivity sums its couplings to the others by the heat flux, and we gave that sum's delta function a Gaussian's standard deviation of 1.7 meV, which is four spacings of the lower half of the modes. The modes have Bose–Einstein statistics, and the structure is frozen at every temperature. Anharmonicity, the long free paths of sound waves, any electrons' heat and a film's interfaces are left out.", "known_error": "It usually reads low, and it failed its check on films. For about 55 bulk oxide glasses at room temperature, it gave a median 0.8 of the measured value, and 0.65 to 1.1 for eight in ten. About a quarter of those were measured as diffusivities, which we multiplied by our own heat capacities. For 19 oxide and nitride films the median was 0.8 too, but that range was 0.5 to 1.6, and it predicted the changes between one laboratory's films no better than assuming none. In–Zn and In–Ga–Zn oxides read 0.45 to 0.75, and no oxide of Hf or Zr could be checked. Other temperatures are nearly unchecked, and the cold values can be much lower still, as Si₃N₄'s was at 100 K.", "at_300_k_w_per_m_k": 0.856, "along_x_y_and_z_at_300_k_w_per_m_k": [0.895, 0.861, 0.812], "by_temperature_w_per_m_k": {"100 K": 0.403, "150 K": 0.574, "200 K": 0.696, "250 K": 0.786, "300 K": 0.856, "400 K": 0.954, "500 K": 1.02, "600 K": 1.06}}, "dielectric_response": {"method": "Perturbation theory in r²SCAN+rVV10 by our DFT code, on a shifted 2×2×2 mesh, with the ions' part from the harmonic modes at Γ. One soft mode can dominate that part in a cell.", "known_error": "These weren't themselves checked against measurements. In 356 oxide cells both constants were a median 2% above those of a method in VASP, whose static constant erred by about 25% against measured oxides. That one was 1.6 to 1.8 times too high for five of nine films with much La or Zr, and only 0.4 to 0.6 of the four highest measured constants, those of Nb₂O₅, SrTa₂O₆, LaLuO₃ and a bismuth borate.", "electronic_dielectric_constant": 2.46, "static_dielectric_constant": 4.82, "mean_born_charges_e": {"Al": 2.73, "B": 2.18, "N": -1.9, "O": -1.66, "Si": 3.18}}, "run_times": ["r²SCAN+rVV10 relaxation, perturbation theory with a field and Allen–Feldman sums in our DFT code (101 atoms): 434 s on 16 vCPUs (AMD EPYC)."]}